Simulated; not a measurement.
{"formula": "Mg6Ga5Sn", "space_group": "Cmmm", "property": "Mössbauer parameters", "of": {"nucleus": "119Sn"}, "method": {"name": "r²SCAN", "program": "dft", "known_error": "In our tests its isomer shifts missed 27 measured ones by 0.12 mm/s on average, and its splittings were typically a quarter off, and too large for tin(II)."}, "notes": ["The parameters are for atoms at rest. Velocities are for the γ ray of 23.87 keV. The splitting has the sign of eQVzz, for the excited level's tabulated quadrupole moment Q of −132 mb (Stone, IAEA, INDC(NDS)-0833, 2021).", "The isomer shift is against CaSnO₃ or SnO₂, from the density at the nucleus by a straight line that is fitted to the measured shifts of 27 sites. How well it ranks similar crystals hasn't been tested.", "Spin–orbit coupling is left out, which can move the gradients at and beside Sn. In our tests it moved some heavy elements' by next to nothing, and Bi's in Bi₂Se₃ by over half."], "values": {"sites": {"Sn": {"isomer_shift_mm_per_s": 2.24, "quadrupole_splitting_mm_per_s": 0.68, "Vzz_1e21_V_per_m2": -8.12, "asymmetry": 0.28, "Vzz_axis": "along c"}}}, "structure": {"cell": {"a": 4.345, "b": 13.055, "c": 8.168}, "sites": [["Mg", "4k", 0, 0, 0.238], ["Mg", "8n", 0, 0.3313, 0.2401], ["Ga", "2b", 0.5, 0, 0], ["Ga", "4i", 0, 0.1655, 0], ["Ga", "4j", 0, 0.174, 0.5], ["Sn", "2c", 0.5, 0, 0.5]], "relaxed_in": "r²SCAN", "starting_structure": "a calculated one from the Alexandria database"}, "ground_state": {"method": "r²SCAN", "program": "dft", "energy_above_hull_meV_per_atom": 74, "magnetic_order": "none"}, "notes_on_the_results": {"notes": ["By Löwdin's projections, Sn's valence shell holds 1.63 s and 3.36 p electrons, of which the p orbital along the axis of Vzz holds 1.32 electrons, and the two across it 1.02 each on average. These counts move charge from anions to cations, so they compare only between sites with like neighbours, and to about 0.03 electron. In our tests such counts followed large changes of a gradient, but not always those of about 10%. In a few test crystals an s electron was worth about +3.6 mm/s of shift, and a p electron −0.4.", "The remaining notes are on the crystal's structure and ground state.", "The crystal's relaxation began in space group C2/m with 12 atoms in the primitive cell, and ended within 0.03 Å of the higher symmetry of space group Cmmm."]}, "run_times": {"this_property": ["r²SCAN single point with electric field gradients, 2 runs (12 atoms): 18 s (384 k-points) and 28 s (864 k-points) on 16 vCPUs.", "r²SCAN single point (12 atoms, 384 k-points): 18 s on 16 vCPUs (AMD EPYC).", "Together these used 17 vCPU-minutes."]}}